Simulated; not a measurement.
{"formula": "Zr2AgAu", "space_group": "Pmma", "property": "relaxed structure and formation energy", "method": {"name": "r²SCAN", "program": "our DFT code", "known_error": "On alloys and other crystals with few anions or none in our tests, it missed measured formation enthalpies by 0.05 eV per atom and volumes by 1.5% on average. Its competing phases and elements may have used any of our builds. Put on one zero, their energies agreed within 0.13 meV per atom in nine of ten, but about one magnetic run in fifty ended in another state."}, "notes": ["A learned potential took the relaxation's first steps, and DFT finished it. No distortion of lower symmetry was looked for, except any that an order of spins or orbitals brings, so the crystal may be unstable against one.", "The values with spin–orbit coupling rest on a further run, with no atom moved. All the others leave it out. In our tests on six compounds, our DFT code and VASP differed by 0.01 eV per atom on average in the coupling's effect on the formation energy.", "The hull is built from a list of measured and predicted phases of these elements, in the same method. Most of those were relaxed by a learned potential and then loosely by DFT, which in a few left the potential's cell as it was.", "In our tests the cohesive energies of 22 transition metals missed by 0.4 eV per atom on average, and a compound carries its elements' errors in proportion.", "The states at the Fermi level are averaged over about 0.1 eV.", "A label such as Zr1 counts that element's sites, in the structure's order.", "The formation energy is relative to ω-Zr (lower in r²SCAN than its usual form), fcc Ag and fcc Au.", "Our list of phases has no other structure of this formula, so none was compared."], "values": {"formation_energy_eV_per_atom": -0.369, "energy_above_hull_meV_per_atom": 0, "cohesive_energy_eV_per_atom": 4.79, "band_gap_eV": 0.0, "states_at_fermi_level_per_eV_per_atom": 0.54, "unenhanced_sommerfeld_coefficient_mJ_per_K2_per_mol_of_atoms": 1.27, "density_g_per_cm3": 10.15, "volume_Å3_per_atom": 19.93, "magnetic_order": "none", "formation_energy_with_spin_orbit_eV_per_atom": -0.385, "band_gap_with_spin_orbit_eV": 0.0, "states_at_fermi_level_with_spin_orbit_per_eV_per_atom": 0.53, "dimensions_of_bonding": 3, "is_polar": false, "nearest_neighbours_Å": {"Zr–Au": 2.87, "Ag–Ag": 2.88}, "neighbours": {"Zr1": "2 Au at 2.89 Å, 4 Ag (2 at 2.94, 1 at 3.05 and 1 at 3.44 Å) and 8 Zr (2 at 3.10, 2 at 3.13 and 4 at 3.51 Å)", "Zr2": "4 Au (2 at 2.87, 1 at 3.08 and 1 at 3.41 Å), 2 Ag at 2.91 Å and 8 Zr (2 at 3.13, 2 at 3.16 and 4 at 3.51 Å)", "Ag": "2 Ag at 2.88 Å, 6 Zr (5 at 2.91 to 3.05 and 1 at 3.44 Å) and 2 Au at 2.92 Å", "Au": "6 Zr at 2.87 to 3.41 Å, 2 Ag at 2.92 Å and 2 Au at 2.97 Å"}, "lowest_mixture_of_other_formulas": [{"formula": "Zr4AgAu3", "space_group": "P4mm", "share_of_atoms": 0.5, "formation_energy_eV_per_atom": -0.486, "structure_is_from": "OQMD"}, {"formula": "Zr4Ag3Au", "space_group": "P4mm", "share_of_atoms": 0.5, "formation_energy_eV_per_atom": -0.247, "structure_is_from": "OQMD"}], "energy_above_that_mixture_meV_per_atom": -2}, "structure": {"cell": {"a": 4.959, "b": 4.955, "c": 6.488}, "sites": [["Zr", "2e", 0.25, 0, 0.1436], ["Zr", "2f", 0.25, 0.5, 0.8486], ["Ag", "2e", 0.25, 0, 0.613], ["Au", "2f", 0.25, 0.5, 0.374]], "relaxed_in": "r²SCAN", "before_relaxation": {"source": "a calculated one from the Open Quantum Materials Database", "space_group": "Pmma", "cell": {"a": 4.986, "b": 4.986, "c": 6.495}, "sites": [["Zr", "2e", 0.25, 0, 0.1427], ["Zr", "2f", 0.25, 0.5, 0.8507], ["Ag", "2e", 0.25, 0, 0.6163], ["Au", "2f", 0.25, 0.5, 0.3735]]}}, "notes_on_the_results": {"notes": ["The relaxed crystal is itself among the listed phases, one from OQMD.", "No lower state came from starting with parallel or opposed spins."]}, "run_times": {"relaxation_and_ground_state": ["The learned potential PET-MAD, first guess at the structure, which DFT may not use (8 atoms): 17 s on 4 vCPUs (AMD EPYC).", "Our DFT code, r²SCAN single point, 9 runs (8 atoms): from 6 s (200 k-points, light settings) to 41 s (200 k-points, spin-polarised, light settings) on 4 vCPUs, summing to 3.7 min.", "Our DFT code, r²SCAN single point, 2 runs (16 atoms, 100 k-points, spin-polarised, light settings): 8 to 10 s each on 16 vCPUs (AMD EPYC).", "Our DFT code, r²SCAN relaxation (8 atoms, 240 k-points, 5 steps): 6 s on 16 vCPUs (AMD EPYC).", "Our DFT code, r²SCAN single point with band energies (8 atoms, 280 k-points, bands at 260 k-points): 19 s on 16 vCPUs (Intel Xeon).", "Our DFT code, r²SCAN single point with density of states (8 atoms, 108 k-points, 864-point k-mesh for the density of states): 9 s on 4 vCPUs (AMD EPYC).", "Our DFT code, r²SCAN+SOC single point with density of states (8 atoms, 108 k-points, 864-point k-mesh for the density of states): 14 s on 16 vCPUs (AMD EPYC).", "Together these used 32 vCPU-minutes."]}}